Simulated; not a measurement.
{"formula": "MgHg4Te5", "space_group": "I-4m2", "property": "surface energy and band edges", "of": {"face": "(0 0 1)", "terminations": ["half a plane of Hg, with Te at 1.63 Å, Hg at 3.26 Å, Te at 4.89 Å, Hg at 6.53 Å, Te at 8.16 Å and Hg at 9.79 Å beneath it as cut", "half a plane of Hg, with Te at 1.65 Å and Mg at 3.21 Å beneath it as cut"]}, "method": {"name": "r²SCAN+rVV10 on a slab, with HSE06 for the band edges that are marked so", "program": "dft", "known_error": "In our tests on ten faces, ionisation energies were on average 0.4 eV off in HSE06 and 0.8 in r²SCAN, and up to 1.1 and 1.7 too low (MgO), and seven faces' affinities 0.3 and 0.4 eV off on average, and up to 0.9 and 1.2; the surface energy is untested."}, "notes": ["The cut leaves half of one plane on each side, and a face that ends in a whole plane can have very different values.", "The cut breaks 9.4 Hg–Te (2.82 to 2.83 Å) bonds per nm², for the two new faces together.", "The slab's two sides differ, so its energy and stress are their means, and any pair of numbers is in the order of the terminations.", "The slab is bare and stoichiometric. A learned potential (PET-OMat) chose its cut and starting positions, from which r²SCAN+rVV10 relaxed it, with its middle held. A reconstruction may have been missed.", "The remaining notes are on the crystal's structure and ground state.", "With spin–orbit coupling a gap in r²SCAN+rVV10 is usually too narrow, so it needn't be nearer the real one than the gap without."], "caution": "Some of these results are doubtful; see the notes after them.", "values": {"mean_surface_energy_J_per_m2": 0.24, "ionisation_energy_eV": [5.0, 5.17], "electron_affinity_eV": [4.9, 5.07], "ionisation_energy_hse06_eV": [5.18, 5.36], "electron_affinity_hse06_eV": [4.7, 4.87], "mean_tensile_surface_stress_averaged_over_directions_N_per_m": 0.3, "outer_atoms_move_out_from_slab_middle_A": [{"Hg": -1.38}, {"Hg": -1.45}]}, "structure": {"cell": {"a": 4.612, "c": 32.401}, "sites": [["Mg", "2a", 0, 0, 0], ["Hg", "4e", 0, 0, 0.1996], ["Hg", "4e", 0, 0, 0.401], ["Te", "2c", 0, 0.5, 0.25], ["Te", "4f", 0, 0.5, 0.0481], ["Te", "4f", 0, 0.5, 0.6493]], "relaxed_in": "r²SCAN+rVV10", "starting_structure": "a calculated one from the Materials Project", "slab": {"atoms": 40, "thickness_A": 32.4, "surface_cell": {"a": 6.52, "b": 6.52, "gamma": 90.0}}}, "ground_state": {"method": "r²SCAN+rVV10", "program": "dft", "energy_above_hull_meV_per_atom": 7, "magnetic_order": "none"}, "notes_on_the_results": {"notes": ["Relaxing moves Hg atoms by up to 1.4 Å, so the values are of a face that has rearranged, and may no longer end as it was cut.", "The values leave out spin–orbit coupling, which takes the crystal's gap from 0.10 to 0.00 eV, and can move both band edges. If it inverts the bands, the real face may have states that cross the gap.", "Another cut of this face gives 0.23 J/m², as the mean of its two sides.", "The remaining notes are on the crystal's structure and ground state.", "In r²SCAN+rVV10, a gap as narrow as this crystal's is often half the real one, or less."]}, "run_times": {"this_property": ["The learned potential PET-OMat, first guess at the structure, which DFT may not use (10 atoms): 7 s on 4 vCPUs (AMD EPYC).", "The learned potential PET-OMat, screening and relaxations of candidate slabs, 4 runs (at most 128 atoms): from 45 s (1 face) to 5.9 min (14 faces) on 16 vCPUs (AMD EPYC), summing to 8.7 min.", "r²SCAN+rVV10 single point, 17 runs: from 24 s (50 atoms, 3 k-points, cell with vacuum) to 4.4 min (50 atoms, 48 k-points, cell with vacuum) on 16 vCPUs (AMD EPYC), summing to 26 min.", "r²SCAN+rVV10 single point, 2 runs (20 atoms, 9 k-points, cell with vacuum): 42 to 43 s each on 4 vCPUs (AMD EPYC).", "r²SCAN+rVV10 single point (20 atoms, 75 k-points): 4 s on one H100 GPU.", "r²SCAN+rVV10 single point, 4 runs: from 30 s (10 atoms, 112 k-points) to 97 s (20 atoms, 25 k-points, cell with vacuum) on 4 vCPUs, summing to 3.5 min.", "r²SCAN+rVV10 single point, 2 runs (50 atoms, cell with vacuum): 50 s (7 k-points) and 65 s (10 k-points) on 16 vCPUs (AMD EPYC).", "r²SCAN+rVV10 relaxation in a fixed cell, 2 runs (cell with vacuum): 32 s (20 atoms, 16 k-points, 5 steps) and 70 s (50 atoms, 4 k-points, 7 steps) on 16 vCPUs (AMD EPYC).", "r²SCAN+rVV10 relaxation in a fixed cell (50 atoms, 5 k-points, cell with vacuum, 5 steps): 6 s on one H100 GPU.", "r²SCAN+rVV10 relaxation in a fixed cell, 5 runs (cell with vacuum): from 35 s (20 atoms, 16 k-points, 5 steps) to 2.5 min (80 atoms, 5 k-points, 6 steps) on 16 vCPUs, summing to 7.0 min.", "r²SCAN+rVV10 single point with band energies, 4 runs (cell with vacuum): from 74 s (40 atoms, 25 k-points, bands at 13 k-points) to 4.7 min (80 atoms, 7 k-points, bands at 13 k-points) on 16 vCPUs (AMD EPYC), summing to 12 min.", "r²SCAN+rVV10 single point with band energies, 2 runs (10 atoms, bands at 1 k-point): 13 s (49 k-points) and 18 s (81 k-points) on 4 vCPUs (AMD EPYC).", "HSE06 single point with band energies (10 atoms, 49 k-points, bands at 1 k-point): 27 s on 16 vCPUs (AMD EPYC).", "HSE06 single point with band energies (10 atoms, 49 k-points, bands at 3 k-points): 34 s on 16 vCPUs (AMD EPYC).", "HSE06 single point, 4 runs (cell with vacuum): from 68 s (20 atoms, 9 k-points) to 5.0 min (50 atoms, 4 k-points) on 16 vCPUs (AMD EPYC), summing to 12 min.", "Together these used 19 vCPU-hours and 10 s of an H100.", "These runs were for 6 cuts of its faces together."]}}